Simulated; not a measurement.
{"formula": "La2RhIr3As4", "space_group": "P-4m2", "property": "magnetic ground state among collinear orders", "method": {"name": "r²SCAN", "program": "dft", "known_error": "On metals with no moment on V to Ni or in an f shell in our tests, it told rightly whether a magnet has a net moment or is an antiferromagnet in 4 of 7, gave moments to 7 of 18 that have no magnetic order, and made weak magnets' moments several times too large. Its competing phases and elements may have used any of our builds. Put on one zero, their energies agreed within 0.13 meV per atom in nine of ten, but about one magnetic run in fifty ended in another state."}, "notes": ["The moments are spins alone, and a site's is that within a sphere whose radius is about 0.4 of its atom's shortest bond.", "A label such as Ir1 counts that element's sites, in the structure's order.", "The values with spin–orbit coupling rest on a further run, with no atom moved and the spins started along c. All the others leave it out.", "The polarisation is averaged over about 0.1 eV.", "The magnetic orders were compared without spin–orbit coupling, which is strong on Rh, and can change which is lowest."], "caution": "Some of these results are doubtful; see the notes after them.", "structure": {"cell": {"a": 4.363, "c": 9.847}, "sites": [["La", "2g", 0, 0.5, 0.2554], ["Rh", "1a", 0, 0, 0], ["Ir", "1b", 0.5, 0.5, 0], ["Ir", "2g", 0, 0.5, 0.6148], ["As", "1c", 0.5, 0.5, 0.5], ["As", "1d", 0, 0, 0.5], ["As", "2g", 0, 0.5, 0.8657]], "relaxed_in": "r²SCAN", "starting_structure": "a calculated one from the Alexandria database"}, "values": {"magnetic_order": "ferromagnetic", "kind_of_order_is_decided_in_this_method": false, "net_moment_μB_per_formula_unit": 0.56, "magnetisation_T": 0.035, "site_moments_μB": {"Rh": 0.33, "Ir1": 0.21}, "spin_polarisation_at_fermi_level_percent": 11, "with_spin_orbit": {"sizes_of_spin_moments_μB": {"Rh": 0.3, "Ir": {"from": 0.0, "to": 0.19}}, "net_spin_moment_μB_per_formula_unit": 0.52}, "without_it_on_the_same_k_points": {"sizes_of_spin_moments_μB": {"Rh": 0.34, "Ir": {"from": 0.01, "to": 0.22}}, "net_spin_moment_μB_per_formula_unit": 0.58}, "list_of_orders": [{"order": "parallel spins", "energy_meV_per_magnetic_atom": 0}, {"order": "spins opposed in none of the Rh–Rh pairs at 4.36 Å and all at 9.86 Å", "energy_meV_per_magnetic_atom": 0.4}, {"order": "spins opposed in all of the Rh–Rh pairs at 4.36 Å and all at 9.86 Å (no moment on Ir)", "energy_meV_per_magnetic_atom": 1.9}, {"order": "spins opposed in all of the Rh–Rh pairs at 4.36 Å and none at 9.86 Å (no moment on Ir)", "energy_meV_per_magnetic_atom": 1.9}]}, "ground_state": {"method": "r²SCAN", "program": "dft", "energy_above_hull_meV_per_atom": 2}, "notes_on_the_results": {"notes": ["By their coarse meshes of k-points, the list's energies can be several meV off.", "The magnetic order is undecided, since the lowest states are too close to rank with confidence. One of them has opposed spins and no net moment, and the values are for another. DFT often gives a metal weak moments that the real one lacks, so this one's may not be real.", "No state is clearly lower than this one, of those found from 12 collinear starts. The list's distances and energies, per magnetic atom, are from rougher runs with fewer k-points, on the structure relaxed from parallel spins. With the two compared states relaxed and with the full k-points, the best other state lies 0.1 meV per magnetic atom lower. That is so slight that parallel spins are shown by convention. The list leaves out the state without moments, which lies at +12.8. The atoms that count as magnetic here are all of the Rh and 1/3 of the Ir."]}}